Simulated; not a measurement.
{"formula": "Ni3Sn2S2", "space_group": "R-3m", "property": "phonon-limited electrical resistivity", "method": {"name": "Harmonic phonons and their coupling to the electrons by linear response in PBEsol, with spin–orbit coupling, and then the Boltzmann equation, whose result our own script scales to the converged plasma energy", "program": "dft", "known_error": "In our tests on 16 heavy metals it gave 0.6 to 1.3 times the measured resistivities, and typically 0.85 times."}, "notes": ["The mesh of phonons stands for a supercell 13 Å wide. The electrons' smearing of 0.4 eV, with which the phonons were calculated, can hide a weak charge-density wave. For the sums over the Fermi surface, the phonons and their coupling were interpolated onto a much denser mesh.", "The resistivity that is given without an axis is the inverse of the conductivity's mean over directions, the mean free path is a mean too, and the plasma energy a root mean square.", "The wire is a square one along the best of three directions at right angles, whose walls scatter every electron diffusely. Wires in other directions may differ: in our two tests on cubic metals, they gave up to 7% more in NiAl, and about twice as much in ReO₃.", "Spin fluctuations are left out, and if they are strong here they would add to the resistivity.", "In our tests on 19 superconductors, which were without spin–orbit coupling, λ in PBEsol missed the value inferred from experiment by a factor of 1.4 on average.", "It's in PBEsol since we don't run r²SCAN's linear response with spin–orbit coupling."], "caution": "Some of these results are doubtful; see the notes after them.", "values": {"resistivity_300K_microohm_cm": 43, "resistivity_by_axis_300K_microohm_cm": {"a": 35, "c": 82}, "resistivity_rise_300K_percent_per_K": 0.36, "resistivity_77K_microohm_cm": 7.3, "resistivity_of_8nm_wire_along_best_of_three_axes_300K_microohm_cm": 56, "current_weighted_mean_free_path_300K_nm": 5.8, "drude_lifetime_300K_fs": 12, "electronic_thermal_conductivity_by_wiedemann_franz_300K_W_per_m_K": 17, "plasma_energy_eV": 3.1, "plasma_energy_by_axis_eV": {"a": 3.4, "c": 2.2}, "root_mean_square_fermi_speed_1e6_m_per_s": 0.35, "states_of_both_spins_at_fermi_level_per_eV_per_atom": 0.47, "electron_phonon_coupling_lambda": 0.39, "transport_electron_phonon_coupling": 0.37, "phonon_energy_below_which_half_of_the_transport_coupling_lies_meV": 14, "phonon_energy_below_which_half_of_the_resistivity_at_77K_lies_meV": 13}, "structure": {"cell": {"a": 5.503, "c": 13.048}, "sites": [["Ni", "9d", 0.5, 0, 0.5], ["Sn", "3a", 0, 0, 0], ["Sn", "3b", 0, 0, 0.5], ["S", "6c", 0, 0, 0.2794]], "relaxed_in": "r²SCAN", "starting_structure": "a measured one from the Crystallography Open Database"}, "measured": ["The measured resistivity is 40 μΩ cm, at 300 K, by electrical transport measurement, on a hot-pressed polycrystal (Mangelis et al., Journal of Solid State Chemistry, 2017).", "A measured resistivity includes scattering by defects, and in a magnet by spins."], "ground_state": {"method": "r²SCAN", "program": "dft", "energy_above_hull_meV_per_atom": 1, "magnetic_order": "none"}, "notes_on_the_results": {"notes": ["The values aren't for the structure given, but for the one to which it relaxes again in PBEsol without spin–orbit coupling, where its volume is 2.9% smaller.", "In μΩ cm, the resistivity is 1207 times the transport coupling, λ_tr, over the square of the plasma energy in eV, times 0.95 for how fully 300 K excites the phonons, and times 0.96 for the rest: the current favours the states that scatter least, and the bands change within kT of the Fermi level. The rise with temperature and the value at 77 K are by Ziman's formula, which at 77 K lay 10 to 80% above the full Boltzmann equation in our tests.", "The mean free path isn't scaled to the converged plasma energy, and its convergence with the mesh for the Fermi surface wasn't checked. With an eighth of the points on the mesh for the Fermi surface, the resistivity comes out within 1%, and the wire's differs by under 1%. The full mesh's density of states is within 3% of the converged one. The phonons' own mesh wasn't refined. At q = (0, 0, 1.5) and q = (0.5, 0, 0.5) in the reciprocal axes of the cell that is given, where a distortion would double the primitive cell, the phonons are merely interpolated, so an instability there could be missed."]}, "run_times": {"this_property": ["PBEsol single point, 2 runs (7 atoms): 4 s (80 k-points) and 7 s (9×9×9 k-mesh) on 4 vCPUs (AMD EPYC).", "PBEsol relaxation (7 atoms, 7×7×7 k-mesh, 6 steps): 21 s on 4 vCPUs (Intel Xeon).", "PBEsol+SOC DFPT electron–phonon coupling with its ground state, Boltzmann resistivity and Eliashberg equations (7 atoms, 432 k-points, 16-point q-mesh, 8,192-point fine k- and q-mesh): 1.9 h on 60 vCPUs (Intel Xeon).", "Together these used 115 vCPU-hours."]}}